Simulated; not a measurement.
{"formula": "ZrCrAl4", "space_group": "Pmma", "property": "altermagnetism and spin splitting", "method": {"name": "r²SCAN", "program": "dft", "known_error": "Its classing of a given order agreed with a second analysis for all 137 antiferromagnets in our tests, so it is as sure as the calculated order and structure."}, "notes": ["The remaining notes are on the crystal's structure and ground state.", "r²SCAN puts the magnetic metals Cr, Fe and Co too low in energy beside many of their compounds, so one that has been made can seem unstable, most of all where that element is among its competing phases.", "r²SCAN can give a metal moments that are too large, or that the real one lacks, and can choose the wrong order."], "values": {"is_altermagnet": false, "largest_spin_moment_within_a_sphere_μB": 2.09}, "structure": {"cell": {"a": 7.658, "b": 3.987, "c": 6.606}, "sites": [["Zr", "2e", 0.25, 0, 0.3681], ["Cr", "2e", 0.25, 0, 0.7845], ["Al", "2a", 0, 0, 0], ["Al", "2f", 0.25, 0.5, 0.0433], ["Al", "4j", 0.0586, 0.5, 0.6842]], "relaxed_in": "r²SCAN", "starting_structure": "a guess, made by putting other elements into a known structure and scaling its cell"}, "ground_state": {"method": "r²SCAN", "program": "dft", "energy_above_hull_meV_per_atom": 245, "magnetic_order": "antiferromagnetic"}, "notes_on_the_results": {"notes": ["In the calculated order, spins are parallel out to 3.99 Å, and opposed in all of the Cr–Cr pairs at 4.77 Å and in none at 5.37 Å. The real crystal's pattern can be another.", "It isn't an altermagnet, since a translation takes one spin's atoms to the other's, which makes the two spins' bands the same at every k-point. None of the orders that were searched is one."]}}